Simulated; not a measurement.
{"formula": "Ti5In2Al", "space_group": "I4/mmm", "property": "magnetic ground state among collinear orders", "method": {"name": "r²SCAN", "program": "dft", "known_error": "On metals with no moment on V to Ni or in an f shell in our tests, it told rightly whether a magnet has a net moment or is an antiferromagnet in 4 of 7, gave moments to 7 of 18 that have no magnetic order, and made weak magnets' moments several times too large. Its competing phases and elements may have used one too. Put on one zero, their energies agreed within 0.13 meV per atom in nine of ten, but about one magnetic run in fifty ended in another state."}, "notes": ["The moments are spins alone, and a site's is that within a sphere whose radius is about 0.4 of its atom's shortest bond.", "A label such as Ti1 counts that element's sites, in the structure's order.", "r²SCAN can give a metal moments that are too large, or that the real one lacks, and can choose the wrong order."], "caution": "Some of these results are doubtful; see the notes after them.", "values": {"magnetic_order": "antiferromagnetic", "kind_of_order_is_decided_in_this_method": false, "net_moment_μB_per_formula_unit": 0.0, "site_moments_μB": {"Ti1": [0.53, -0.53], "Ti2": [0.57, -0.57]}, "list_of_orders": [{"order": "the ground state's order (spins opposed in all of the Ti1–Ti2 pairs at 2.87 Å, none of the Ti2–Ti2 pairs at 2.90 Å and all at 4.54 Å)", "energy_meV_per_magnetic_atom": -2.8}, {"order": "spins opposed in all of the Ti1–Ti2 pairs at 2.87 Å, none of the Ti2–Ti2 pairs at 2.90 Å and none at 4.54 Å", "energy_meV_per_magnetic_atom": 0}, {"order": "spins opposed in half of the Ti2–Ti2 pairs at 2.90 Å and none at 4.54 Å (0.6 μB on only 4/5 of the Ti)", "energy_meV_per_magnetic_atom": 2.9}]}, "structure": {"cell": {"a": 4.103, "c": 17.107}, "sites": [["Ti", "2a", 0, 0, 0], ["Ti", "8g", 0, 0.5, 0.1174], ["In", "4e", 0, 0, 0.2493], ["Al", "2b", 0, 0, 0.5]], "relaxed_in": "r²SCAN", "starting_structure": "a calculated one from the Alexandria database"}, "ground_state": {"method": "r²SCAN", "program": "dft", "energy_above_hull_meV_per_atom": 11}, "notes_on_the_results": {"notes": ["By their coarse meshes of k-points, the list's energies can be several meV off.", "The magnetic order is undecided, since the lowest states are too close to rank with confidence. One of them has a net moment of 1.8 μB per formula unit, and the values are for another. Spins are opposed in all of the Ti1–Ti2 pairs at 2.87 Å and in none of the Ti2–Ti2 pairs at 2.90 Å. The spins form alternating (001) layers, 2.0 to 4.5 Å apart.", "This is the lowest state found from 15 collinear starts. The list's distances and energies, per Ti, are from rougher runs with fewer k-points, on the structure relaxed from parallel spins. With the full k-points, and relaxed only where that promised a gain, this state lies 2.0 meV per Ti below the state that parallel spins led to. Relaxing this order promised next to no gain, so its structure is the one to which the parallel start relaxed. Some spins of a parallel start turned over by themselves, so there is no relaxed parallel state to compare with. The list leaves out further states, from +3.3 up."]}}